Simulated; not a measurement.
{"formula": "BaSr2GeO", "space_group": "P4/mmm", "property": "optical response and colour of a metal", "method": {"name": "r²SCAN+rVV10", "program": "dft", "known_error": "In our tests on 21 metals, its reflectance near 633 nm missed the measured one by 4 percentage points in the median, but by 19 to 28 in copper, TiN and AuAl₂, and in an earlier test by 38 in VN."}, "notes": ["The spectrum is that of independent particles, without local fields or spin–orbit coupling. The free electrons' damping isn't calculated, but taken as 0.1 eV. The transitions between bands are smeared by 0.1 eV, and their lifetimes, which would smooth peaks and dips, are left out.", "A reflectance is a flat surface's at normal incidence, and the colour is that of its mirror reflection in daylight. They and ε are means over polarisations. The film is free-standing and has that mean ε, and the sunlight is AM1.5G. The sphere is far smaller than the wavelength, and a value for a range is a mean over photon energy."], "caution": "Some of these results are doubtful; see the notes after them.", "structure": {"cell": {"a": 5.084, "c": 5.257}, "sites": [["Ba", "1a", 0, 0, 0], ["Sr", "2e", 0, 0.5, 0.5], ["Ge", "1c", 0.5, 0.5, 0], ["O", "1b", 0, 0, 0.5]], "relaxed_in": "r²SCAN+rVV10", "starting_structure": "a calculated one from the Alexandria database"}, "values": {"unscreened_plasma_energy_of_free_electrons_eV": null, "polarisation_of_plasmon_and_onset": "none, as they are those of the mean ε", "lowest_plasmon_eV": null, "interband_onset_eV": null, "reflectance_percent": {"450 nm": 37, "550 nm": 37, "633 nm": 36, "650 nm": 36}, "permittivity_at_633_nm": {"ε1": 7.7, "ε2": 9.7}, "interband_ε2": {"0.5 eV": 9.8, "0.75 eV": 9.1, "1 eV": 8.9, "1.25 eV": 8.9, "1.5 eV": 9.6, "2 eV": 9.8, "3 eV": 11, "5 eV": 3.8}, "colour_CIELAB": {"L*": 67, "a*": 0, "b*": -1, "C*": 1}, "sunlight_absorbed_by_an_opaque_piece_percent": 63, "daylight_through_a_10_nm_film_percent": 39, "width_of_hyperbolic_range_eV": 0.0, "absorption_of_a_small_sphere_in_water_um2_per_um3": {"400 to 700 nm": 15, "700 to 1350 nm": 5.0}, "mean_interband_ε2_from_800_to_2500_nm": 9.2}, "ground_state": {"method": "r²SCAN+rVV10", "program": "dft", "energy_above_hull_meV_per_atom": 63, "magnetic_order": "none"}, "notes_on_the_results": {"notes": ["In this method it is a semimetal, whose few free carriers depend on how the Fermi level is smeared. Their plasma energy comes out about 0.5 eV (0.5 across c and 0.6 along c), which is too rough to count as a value, and the plasmon gets none either.", "Up to 8 eV, the mean ε₂ of the transitions between bands has local peaks of 11 at 3.0 eV and 5.5 at 5.3 eV. It is already over 1 at 0.3 eV, the lowest energy that is looked at, so no onset is given.", "At 633 nm, depending on the polarisation, it reflects 34% across c and 39% along c, a contrast of 6 points by the unrounded values.", "Between 0.5 and 5 eV, a small sphere of it in water absorbs with its most prominent peak at 4.64 eV, where its cross-section for each volume is 106 μm² per μm³ and ε is −1.7 + 3.4i. The sphere's plasmon needs ε₁ near −3.5 and a small ε₂.", "From 3.65 eV to 4.34 eV, ε₁ is negative for one polarisation and positive for another, and that is the widest of several such stretches. But to count as hyperbolic it has to be larger in size than ε₂ in both, and no such range is 0.05 eV wide. Within that stretch it comes nearest at 3.97 eV, where ε is −1.6 + 7.9i across c and 1.2 + 6.0i along c.", "The remaining notes are on the crystal's structure and ground state.", "The ground state's bands, in r²SCAN+rVV10, touch or overlap only slightly, and that functional can close a real gap."]}, "run_times": {"this_property": ["r²SCAN+rVV10 single point with independent-particle optics (5 atoms, 250 k-points, 78 bands, k·p interpolation between the k-points): 31 s on 4 vCPUs (AMD EPYC)."]}}